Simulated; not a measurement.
{"formula": "NH4TlCl3", "space_group": "P1", "property": "Bader charges", "method": {"name": "r²SCAN+rVV10, with Bader's analysis of the density", "program": "our DFT code", "known_error": "In our tests on over 100 crystals, our DFT code's and VASP's mean charges of an element differed by 0.01 e in the median, and by about 0.3 e at most, in perchlorates, where our DFT code's match a calculation with all the electrons."}, "notes": ["Sites are numbered by element in the order of the structure's list, and are given only where an element's atoms differ by 0.05 e or more.", "A Bader charge is not an oxidation state: in a salt it's usually smaller, and in an alloy it also counts how the atoms share the space.", "Our own script averages the atoms' charges, and gives any maximum of the density on a bond between two like atoms of a non-metal or metalloid to those atoms.", "The values leave out spin–orbit coupling.", "The remaining notes are on the crystal's structure and ground state.", "The gap in r²SCAN+rVV10 is typically 20 to 30% too narrow, by our tests."], "caution": "The crystal's structure or ground state is in some doubt; see the notes after the results.", "structure": {"cell": {"a": 7.238, "b": 7.727, "c": 11.496, "alpha": 96.75, "beta": 84.6, "gamma": 93.4}, "sites": [["Tl", "1a", 0, 0, 0], ["Tl", "1a", -0.0074, 0.51, 0.992], ["Tl", "1a", 0.5462, 0.5275, 0.5081], ["Tl", "1a", 0.6353, -0.0234, 0.3732], ["N", "1a", 0.0628, 0.5863, 0.3436], ["N", "1a", 0.0962, 0.1458, 0.6557], ["N", "1a", 0.4933, 0.1912, 0.1484], ["N", "1a", 0.521, 0.8578, 0.8077], ["H", "1a", 0.006, 0.1388, 0.7301], ["H", "1a", 0.1346, 0.4792, 0.355], ["H", "1a", 0.1344, 0.6595, 0.2836], ["H", "1a", 0.0452, 0.6614, 0.4233], ["H", "1a", 0.1445, 0.0248, 0.6262], ["H", "1a", 0.0265, 0.1904, 0.5922], ["H", "1a", 0.206, 0.2325, 0.6741], ["H", "1a", 0.473, 0.9811, 0.8272], ["H", "1a", 0.4427, 0.2403, 0.0788], ["H", "1a", 0.4229, 0.2373, 0.2271], ["H", "1a", 0.4725, 0.058, 0.1345], ["H", "1a", 0.4127, 0.7705, 0.7888], ["H", "1a", 0.619, 0.8535, 0.7365], ["H", "1a", 0.5808, 0.8269, 0.88], ["H", "1a", 0.6329, 0.2233, 0.1517], ["H", "1a", 0.9341, 0.5467, 0.3164], ["Cl", "1a", 0.0623, 0.7862, 0.8161], ["Cl", "1a", 0.2096, 0.8362, 0.1255], ["Cl", "1a", 0.323, 0.7932, 0.5246], ["Cl", "1a", 0.2794, 0.2007, 0.9223], ["Cl", "1a", 0.3114, 0.2775, 0.4173], ["Cl", "1a", 0.4296, 0.4579, 0.7107], ["Cl", "1a", 0.6272, 0.571, 0.2897], ["Cl", "1a", 0.7951, 0.7933, 0.561], ["Cl", "1a", 0.7017, 0.815, 0.057], ["Cl", "1a", 0.8119, 0.3141, 0.4998], ["Cl", "1a", 0.7893, 0.1801, 0.883], ["Cl", "1a", 0.9413, 0.2225, 0.1823]], "relaxed_in": "r²SCAN+rVV10", "starting_structure": "a calculated one from the Alexandria database"}, "values": {"mean_charges_e": {"Tl": 1.06, "N": -1.15, "H": 0.49, "Cl": -0.63}, "charges_of_unlike_sites_e": {"Tl1": 1.37, "Tl2": 0.75, "Tl3": 1.38, "Tl4": 0.75, "Cl1": -0.59, "Cl2": -0.65, "Cl3": -0.65, "Cl4": -0.63, "Cl5": -0.66, "Cl6": -0.56, "Cl7": -0.61, "Cl8": -0.65, "Cl9": -0.62, "Cl10": -0.62, "Cl11": -0.65, "Cl12": -0.61}, "mean_basin_volumes_Å3": {"Tl": 25.1, "N": 15.6, "H": 3.0, "Cl": 32.1}}, "ground_state": {"method": "r²SCAN+rVV10", "program": "our DFT code", "energy_above_hull_meV_per_atom": 19, "magnetic_order": "none"}, "notes_on_the_results": {"notes": ["The basins leave out 6% of the cell, where the density is under 0.001 electrons per bohr³.", "The remaining notes are on the crystal's structure and ground state.", "The crystal's relaxation moved far from the starting structure."]}, "run_times": {"this_property": ["Our DFT code, r²SCAN+rVV10 single point with Bader charges (36 atoms, 72 k-points): 55 s on 16 vCPUs (Intel Xeon)."]}}